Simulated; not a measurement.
{"formula": "Ni5ZnAl4", "space_group": "P4/mmm", "property": "orbital make-up of the electronic states", "method": {"name": "r²SCAN, with Löwdin's projections of the states", "program": "our DFT code", "known_error": "In our tests on 61 crystals, our DFT code and VASP agreed within 0.05 eV on a centre and 1 point on a share nine times in ten, but another choice of orbitals often changes a share by 10 to 60% of itself, and typically moves a centre by 0.1 eV, or by 0.3 for an early metal's d and 0.7 for a metal's p."}, "notes": ["Our DFT code projects the states on free atoms' orbitals, made orthogonal by Löwdin's method, and our own script averages over energy, so counts and shares are approximate.", "A shell's centre is the mean energy of the middle 80% of its filled states, over all its element's atoms, and its marks are the means around their 10% and 90% points. Its count includes its share of the bonds, so a formally empty shell has one too.", "In our tests against measurement (in arXiv:1505.05245 and arXiv:2007.11150), r²SCAN put the d states of Zn and Cd 1.6 to 3.2 eV too high.", "Energies are from the Fermi level, and states are counted down to −12 eV, or −17 for Zn 3d and Al 3p. A shell may have gaps between its marks, so its centre is a mean and needn't be a level. Weight in a distant band can pull a mark far out, and the centre too.", "Densities of states are of both spins, and are converged to about 5%, except beside narrow peaks and in dips. Those at the Fermi level are averaged over about 0.1 eV, so beside a steep edge they take in its tail.", "The rest of the states lies in shells that aren't named, such as most elements' outer s, or in no orbital, as between the atoms. Most metals' empty p shells aren't projected on, so their neighbours' counts and shares take in part of that weight."], "structure": {"cell": {"a": 2.859, "c": 14.312}, "sites": [["Ni", "1a", 0, 0, 0], ["Ni", "2g", 0, 0, 0.2005], ["Ni", "2g", 0, 0, 0.3981], ["Zn", "1d", 0.5, 0.5, 0.5], ["Al", "2h", 0.5, 0.5, 0.1003], ["Al", "2h", 0.5, 0.5, 0.301]], "relaxed_in": "r²SCAN", "starting_structure": "a calculated one from the Alexandria database"}, "values": {"filled_shells": {"Ni 3d": {"electrons_per_atom": 9.0, "centre_eV": -2.3, "lower_mark_eV": -4.0, "upper_mark_eV": -1.1}, "Zn 3d": {"electrons_per_atom": 10.0, "centre_eV": -7.52, "lower_mark_eV": -7.9, "upper_mark_eV": -6.8}, "Al 3p": {"electrons_per_atom": 2.5, "centre_eV": -4.57, "lower_mark_eV": -8.5, "upper_mark_eV": -1.3}}, "states_at_the_fermi_level_per_eV_per_atom": 0.42, "mean_states_per_eV_per_atom_in_ranges_from_the_fermi_level": {"−1.5 to 0 eV": 0.6, "−0.3 to 0 eV": 0.51, "0 to 0.3 eV": 0.39, "0 to 1.5 eV": 0.28}, "shares_at_the_fermi_level_percent": {"Ni 3d": 60, "Al 3p": 23, "the rest": 17}, "states_at_the_fermi_level_per_eV_per_atom_of_its_element": {"Ni 3d": 0.51, "Zn 3d": 0.01, "Al 3p": 0.24}}, "ground_state": {"method": "r²SCAN", "program": "our DFT code", "energy_above_hull_meV_per_atom": 1, "magnetic_order": "none"}, "notes_on_the_results": {"notes": ["Within 1.5 eV of the Fermi level the density of states, per eV and atom and averaged over about 0.1 eV, is highest (1.74) at the lower end of that range. Within 1.5 eV of the Fermi level it is lowest (0.18) at the upper end of that range."]}, "run_times": {"this_property": ["Our DFT code, r²SCAN single point with density of states (10 atoms, 432 k-points, 2,645-point k-mesh for the density of states): 16 s on 16 vCPUs (AMD EPYC)."]}}